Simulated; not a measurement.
{"series": "Knocking Cl, kicked with any ligands of its own, off Si(100)-(2×1), with one OH and one H on each dimer, and every OH on the same side of the row, along the normal, after a modification (OH replaced by Cl)", "what_changes": "the coverage, and with it the site", "about": "These values are gathered from the members' own records, and the series may have further members that aren't given here. A pair of members is compared in the methods that have both. The methods disagree on it if two put it in opposite orders, each by more than any stated margin, and it's otherwise too close to tell if one is within that margin. Signs are counted likewise. A percentage is null where the mean size is within the margin. Agreement between methods doesn't show that they're right.", "quantities": [{"quantity": "the least kick that takes it off, in eV", "methods_and_checks": ["Molecular dynamics in r²SCAN in VASP, on few k-points, with each threshold found to within 3%. Where surfaces are compared, each has one site, chosen for its few bonds to the host, and beside a foreign atom if any is. It needn't be the easiest site. A group's atoms all get the same velocity, and the threshold for a recoil of just one of them could be quite different. A sample was searched again in other functionals. Three thresholds in r²SCAN were checked against electron-beam damage. A threshold's largest part is the energy to free an atom, which was checked by 24 elements' cohesive energies, without zero-point or spin–orbit terms. In r²SCAN those are a mean of 0.36 eV (6%) off, and the differences between elements 0.51 eV (25%), of which 94% have the right sign. The three thresholds meet the marks that were set beforehand, but those differences miss theirs, of 20%, so a comparison between elemental solids is rough."], "members": [{"member": "1 in the cell, or 0.8 per nm²: Cl from atom 82, with 1 bond to Si", "r²SCAN": 4.81}, {"member": "2 in the cell, or 1.7 per nm²: Cl from atom 75, with 1 bond to Si", "r²SCAN": 4.88}, {"member": "3 in the cell, or 2.5 per nm²: Cl from atom 74, with 1 bond to Si", "r²SCAN": 4.96}, {"member": "4 in the cell, or 3.4 per nm²: Cl from atom 73, with 1 bond to Si", "r²SCAN": 4.97}]}, {"quantity": "the frozen removal energy, in eV", "methods_and_checks": ["In VASP, on few k-points. The energy to take the kicked atoms far away with every atom frozen, theirs and the slab's, as single points on the r²SCAN structure. The slab and the free atoms are each neutral, and each the lowest that a few starting spins led to. The other methods start from r²SCAN's electronic states, and only rVV10 has long-range dispersion. Nothing relaxes, so it's more than a desorption energy. It can't be measured."], "members": [{"member": "1 in the cell, or 0.8 per nm²: Cl from atom 82, with 1 bond to Si", "r²SCAN": 4.16, "r²SCAN+rVV10": 4.25, "PBEsol": 4.42, "RPBE": 3.93, "HSE06": 4.18}, {"member": "2 in the cell, or 1.7 per nm²: Cl from atom 75, with 1 bond to Si", "r²SCAN": 4.18, "r²SCAN+rVV10": 4.29, "PBEsol": 4.45, "RPBE": 3.94, "HSE06": 4.2}, {"member": "3 in the cell, or 2.5 per nm²: Cl from atom 74, with 1 bond to Si", "r²SCAN": 4.11, "r²SCAN+rVV10": 4.22, "PBEsol": 4.38, "RPBE": 3.86, "HSE06": 4.12}, {"member": "4 in the cell, or 3.4 per nm²: Cl from atom 73, with 1 bond to Si", "r²SCAN": 4.12, "r²SCAN+rVV10": 4.22, "PBEsol": 4.38, "RPBE": 3.87, "HSE06": 4.13}], "agreement": {"margin": 0.1, "all methods": {"on_each_member's_sign": {"agree": 4, "disagree": 0}, "on_each_pair's_order": {"agree": 0, "disagree": 0, "too_close_to_tell": 6}}, "r²SCAN+rVV10 against r²SCAN": {"on_each_member's_sign": {"agree": 4, "disagree": 0}, "on_each_pair's_order": {"agree": 0, "disagree": 0, "too_close_to_tell": 6}, "mean_difference": 0.102, "mean_absolute_difference_as_percent_of_the_mean_size": 2.5, "mean_absolute_difference_in_changes_between_members_as_percent_of_their_mean_size": null}, "PBEsol against r²SCAN": {"on_each_member's_sign": {"agree": 4, "disagree": 0}, "on_each_pair's_order": {"agree": 0, "disagree": 0, "too_close_to_tell": 6}, "mean_difference": 0.265, "mean_absolute_difference_as_percent_of_the_mean_size": 6.4, "mean_absolute_difference_in_changes_between_members_as_percent_of_their_mean_size": null}, "RPBE against r²SCAN": {"on_each_member's_sign": {"agree": 4, "disagree": 0}, "on_each_pair's_order": {"agree": 0, "disagree": 0, "too_close_to_tell": 6}, "mean_difference": -0.243, "mean_absolute_difference_as_percent_of_the_mean_size": 5.9, "mean_absolute_difference_in_changes_between_members_as_percent_of_their_mean_size": null}, "HSE06 against r²SCAN": {"on_each_member's_sign": {"agree": 4, "disagree": 0}, "on_each_pair's_order": {"agree": 0, "disagree": 0, "too_close_to_tell": 6}, "mean_difference": 0.015, "mean_absolute_difference_as_percent_of_the_mean_size": 0.4, "mean_absolute_difference_in_changes_between_members_as_percent_of_their_mean_size": null}}}]}